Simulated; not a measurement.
{"formula": "ZrZn3", "space_group": "P6_3/mmc", "property": "optical response and colour of a metal", "method": {"name": "r²SCAN", "program": "dft", "known_error": "In our tests on 21 metals, its reflectance near 633 nm missed the measured one by 4 percentage points in the median, but by 19 to 28 in copper, TiN and AuAl₂, and in an earlier test by 38 in VN."}, "notes": ["The spectrum is that of independent particles, without local fields or spin–orbit coupling. The free electrons' damping isn't calculated, but taken as 0.1 eV. The transitions between bands are smeared by 0.1 eV, and their lifetimes, which would smooth peaks and dips, are left out.", "A reflectance is a flat surface's at normal incidence, and the colour is that of its mirror reflection in daylight. They and ε are means over polarisations. The film is free-standing and has that mean ε, and the sunlight is AM1.5G. The sphere is far smaller than the wavelength, and a value for a range is a mean over photon energy.", "The lowest plasmon is taken as the first energy at which ε₁ rises through zero with an ε₂ under 2, or under 5 if that zero is sharp. The strongest peak of energy loss can lie far higher. Over 8 eV ε₁ often grazes zero, so the plasmon can be many eV wide, and another zero could have counted. Its energy hasn't been tested against measurement."], "structure": {"cell": {"a": 5.856, "c": 4.314}, "sites": [["Zr", "2c", "1/3", "2/3", 0.25], ["Zn", "6h", 0.8439, 0.6878, 0.25]], "relaxed_in": "r²SCAN", "starting_structure": "a calculated one from the Open Quantum Materials Database"}, "values": {"unscreened_plasma_energy_of_free_electrons_eV": 4.22, "least_unscreened_plasma_energy_over_polarisations_eV": 4.02, "polarisation_of_plasmon_and_onset": "none, as they are those of the mean ε", "lowest_plasmon_eV": 14.92, "interband_onset_eV": null, "reflectance_percent": {"450 nm": 48, "550 nm": 51, "633 nm": 52, "650 nm": 53}, "permittivity_at_633_nm": {"ε1": -0.58, "ε2": 17}, "interband_ε2": {"0.5 eV": 36, "0.75 eV": 29, "1 eV": 37, "1.25 eV": 31, "1.5 eV": 23, "2 eV": 16, "3 eV": 16, "5 eV": 12}, "plasmonic_quality_−ε1/ε2_at_633_nm": 0.03, "colour_CIELAB": {"L*": 76, "a*": 0, "b*": 3, "C*": 3}, "sunlight_absorbed_by_an_opaque_piece_percent": 44, "daylight_through_a_10_nm_film_percent": 28, "width_of_hyperbolic_range_eV": 0.0, "absorption_of_a_small_sphere_in_water_um2_per_um3": {"400 to 700 nm": 16, "700 to 1350 nm": 5.3}, "mean_interband_ε2_from_800_to_2500_nm": 31}, "ground_state": {"method": "r²SCAN", "program": "dft", "energy_above_hull_meV_per_atom": 0, "magnetic_order": "none"}, "notes_on_the_results": {"notes": ["The free electrons' plasma energy is 4.22 eV (4.3 across c and 4.0 along c). The mean ε₁ first rises through zero at 0.80 eV, but with an ε₂ of 33 that is too damped to count as a plasmon. The lowest zero that is sharp, or has little loss, is the plasmon at 14.92 eV.", "Up to 8 eV, the mean ε₂ of the transitions between bands has local peaks of 37 at 1.0 eV and 14 at 5.2 eV. It is already over 1 at 0.3 eV, the lowest energy that is looked at, so no onset is given. A clear window, in which it stays under 1 just above the plasmon, is looked for only where the plasmon lies under 5 eV.", "At 633 nm, by axis, ε is −3.4 + 18i across c and 5.1 + 15i along c. Depending on the polarisation, it reflects 56% across c and 44% along c, a contrast of 12 points.", "Between 0.5 and 5 eV, a small sphere of it in water absorbs with its most prominent peak at 4.44 eV, where its cross-section for each volume is 40 μm² per μm³ and ε is 1.0 + 8.2i for the polarisation that absorbs most. The sphere's plasmon needs ε₁ near −3.5 and a small ε₂.", "From 1.52 eV to 3.13 eV, ε₁ is negative for one polarisation and positive for another, and that is the widest of several such stretches. But to count as hyperbolic it has to be larger in size than ε₂ in both, and no such range is 0.05 eV wide. Within that stretch it comes nearest at 1.88 eV, where ε is −4.9 + 19i across c and 4.3 + 15i along c.", "The remaining notes are on the crystal's structure and ground state.", "The crystal's relaxation began in space group Cmcm with 8 atoms in the primitive cell, and ended within 0.03 Å of the higher symmetry of space group P6_3/mmc."]}, "run_times": {"this_property": ["r²SCAN single point with independent-particle optics (8 atoms, 420 k-points, 210-point k-mesh for the optics, 99 bands, k·p interpolation between the k-points): 53 s on 4 vCPUs (AMD EPYC)."]}}